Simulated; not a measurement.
{"formula": "ZrMn4Al8", "space_group": "I4/mmm", "property": "magnetic ground state among collinear orders", "method": {"name": "r²SCAN", "program": "dft", "known_error": "On metals of V to Ni other than oxides and halides in our tests, it told rightly whether a magnet has a net moment or is an antiferromagnet in 82 of 96, made strong magnets' net moments 14% too large on average, and gave moments to 13 of 22 that have no magnetic order. Its competing phases and elements may have used any of our builds. Put on one zero, their energies agreed within 0.13 meV per atom in nine of ten, but about one magnetic run in fifty ended in another state."}, "notes": ["The moments are spins alone, and a site's is that within a sphere whose radius is about 0.4 of its atom's shortest bond.", "A label such as Al1 counts that element's sites, in the structure's order.", "Moments that are too large can reverse the polarisation's sign, as they do in iron.", "In our tests r²SCAN made most magnetic metals' net moments too large, a few by over half. A weak moment can be several times too large, and even a large one may not be real."], "caution": "Some of these results are doubtful; see the notes after them.", "values": {"magnetic_order": "ferromagnetic", "kind_of_order_is_decided_in_this_method": true, "net_moment_μB_per_formula_unit": 9.65, "magnetisation_T": 0.58, "site_moments_μB": {"Zr": -0.33, "Mn": 2.66, "Al1": -0.05, "Al2": -0.07}, "spin_polarisation_at_fermi_level_percent": -42, "list_of_orders": [{"order": "parallel spins", "energy_meV_per_magnetic_atom": 0}, {"order": "spins opposed in all of the Mn–Mn pairs at 2.58 Å, all at 4.34 Å and none at 6.13 Å", "energy_meV_per_magnetic_atom": 32}, {"order": "spins opposed in none of the Mn–Mn pairs at 2.58 Å, 1/4 at 4.34 Å and half at 6.13 Å", "energy_meV_per_magnetic_atom": 34}, {"order": "spins opposed in half of the Mn–Mn pairs at 2.58 Å, half at 4.34 Å and half at 6.13 Å", "energy_meV_per_magnetic_atom": 41}]}, "structure": {"cell": {"a": 8.674, "c": 5.159}, "sites": [["Zr", "2a", 0, 0, 0], ["Mn", "8f", 0.25, 0.25, 0.25], ["Al", "8i", 0.338, 0, 0], ["Al", "8j", 0.2798, 0.5, 0]], "relaxed_in": "r²SCAN", "starting_structure": "a calculated one, made by putting other elements into a structure from the Materials Project or the Crystallography Open Database and relaxing it with the learned potential PET-OMat"}, "ground_state": {"method": "r²SCAN", "program": "dft", "energy_above_hull_meV_per_atom": 33}, "notes_on_the_results": {"notes": ["By their coarse meshes of k-points, the list's energies can be several meV off.", "The polarisation is averaged over about 0.1 eV, and is negative since it favours the minority spin.", "The opposed moments on Zr are too small to count in the order's name, and over 0.5 μB they would make it ferrimagnetic.", "This is the lowest state found from 17 collinear starts. The list's distances and energies, per Mn, are from rougher runs with fewer k-points, on the structure relaxed from parallel spins. With the two compared states relaxed and with the full k-points, the best other state lies 10.3 meV per Mn higher. The list leaves out further states, from +46 up.", "The best other state, which lay at +32 meV per Mn in the rougher runs, has relaxed into a structure that differs from the ground state's by a strain of up to 2.7% and shifts of up to 0.02 Å. A start with parallel spins that is relaxed from there reaches no clearly lower form."]}}